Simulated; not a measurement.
{"formula": "Ag2CdSnSe2S2", "space_group": "Fmm2", "property": "point defect", "of": {"defect": "Sb on Sn's site"}, "method": {"name": "HSE06 supercell at one k-point, with the atoms held where r²SCAN+rVV10 left them after a search in PBEsol, and corrected for its size", "program": "VASP 6.6.1, with our DFT code for the band gap and the permittivities, and pydefect 0.10.1 for the correction"}, "notes": ["Charges from +1 to −1 were calculated, in a supercell of 48 atoms whose images lie 11.1 Å apart. There, at one mean-value k-point, away from Γ, VASP relaxed eleven defect structures with PBEsol, and then, with r²SCAN+rVV10, the best at each charge that the defect held. A relaxation stops, often at its first step in the second functional, once it is predicted to gain under 4 meV more in the first or 8 meV in the second, and that gain is counted. One that runs out of steps may have up to 50 meV left. The size correction (after Kumagai and Oba) uses a static permittivity of 9.5 to 10.8 by axis, from our DFT code's perturbation theory with r²SCAN. That functional gives this crystal a direct gap of only 0.35 eV, so the permittivity is a rough one, from a coarse k-mesh that avoids the points of high symmetry.", "VASP then ran HSE06 on three of the defect's structures and on the perfect cell, with the atoms held. Those are the states that were stable in r²SCAN or might become so, and the hybrid hasn't tested any other charge. The valence-band top is the perfect cell's highest level, moved by r²SCAN's step from its k-point to the true top, and the gap of 0.9 eV is HSE06's by our DFT code. These values leave out spin–orbit coupling, which hardly changes the ground state's gap.", "Only the nearest neighbours are listed, so longer bonds may be left out.", "The remaining notes are on the crystal's structure and ground state.", "r²SCAN+rVV10 puts Cu's and Ag's filled d levels too high, so such a compound's gap is typically 0.6 to 1.1 eV too narrow, and can close."], "caution": "Some of these results are doubtful; see the notes after them.", "values": {"host_band_gap_eV": 0.91, "stable_charges": [1, 0], "transition_levels": [{"charges": "+1/0", "above_valence_band_eV": 0.8, "below_conduction_band_eV": 0.1}]}, "structure": {"cell": {"a": 8.147, "b": 8.372, "c": 12.096}, "sites": [["Ag", "8b", 0.25, 0.25, 0], ["Cd", "4a", 0, 0, 0.2307], ["Sn", "4a", 0, 0, 0.7364], ["Se", "8c", 0, 0.2445, 0.8604], ["S", "8d", 0.2376, 0, 0.6143]], "relaxed_in": "r²SCAN+rVV10", "starting_structure": "a calculated one from the Open Quantum Materials Database"}, "ground_state": {"method": "r²SCAN+rVV10", "program": "our DFT code", "energy_above_hull_meV_per_atom": 24, "magnetic_order": "none"}, "notes_on_the_results": {"notes": ["As the Fermi level rises through the gap, the defect's charge goes from +1 to 0. (+1/0) lies 0.80 eV above the valence-band top and 0.10 eV below the conduction-band bottom. No negative state was found to be stable in the gap (though the crossing (0/−1) lies only 0.27 eV inside the conduction band).", "Counting from the valence-band top, the study from r²SCAN+rVV10's energies, in the same gap, has (+1/0) at 0.66 eV.", "At a charge of +1, it has 2 S at 2.43 Å and 2 Se at 2.53 Å, where Sn had 2 S at 2.43 Å and 2 Se at 2.54 Å. At a charge of 0, with one unpaired electron and 83% of the atoms' spin on two Se, two S and one Sb, it has 2 S at 2.52 Å and 2 Se at 2.63 Å, where Sn had 2 S at 2.43 Å and 2 Se at 2.54 Å.", "Not every starting structure settled in the search for a distortion that traps an electron at a charge of +1, so a lower state at a charge of 0 may have been missed."], "on_the_method": {"known_error": "Twenty donors' levels were 0.13 eV from measured ones on average, but the eight deeper than 0.1 eV were 0.3 off and the worst 1.2."}}, "run_times": {"this_property": ["Our DFT code, r²SCAN single point, 2 runs (8 atoms): 11 s (45 k-points) and 28 s (180 k-points) on 4 vCPUs (AMD EPYC).", "Our DFT code, r²SCAN single point with band energies, 3 runs (8 atoms, 128 k-points): from 12 s (bands at 4 k-points) to 45 s (bands at 110 k-points) on 4 vCPUs (AMD EPYC), summing to 77 s.", "Our DFT code, HSE06 single point with band energies (8 atoms, 75 k-points, bands at 1 k-point): 93 s on 16 vCPUs (AMD EPYC).", "Our DFT code, HSE06 single point (8 atoms, 75 k-points): 62 s on 16 vCPUs (AMD EPYC).", "Our DFT code, r²SCAN single point with band energies (8 atoms, 5×5×5 k-mesh, bands at 4 k-points): 15 s on 4 vCPUs (AMD EPYC).", "Our DFT code, r²SCAN DFPT permittivity and Born charges with their ground state (8 atoms, 45 k-points): 8.3 min on 4 vCPUs (AMD EPYC).", "Our DFT code, r²SCAN DFPT Γ-point phonons with their ground state (8 atoms, 45 k-points): 12 min on 16 vCPUs (AMD EPYC).", "pydefect, finite-size charge corrections, 15 runs: 2 to 3 s each on 4 vCPUs (AMD EPYC), summing to 34 s.", "Its runs, timed or not, include those on the perfect crystal, and the semilocal search for the defect's structures."]}}